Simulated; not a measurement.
{"material": "amorphous SiO₂/largely crystalline HfO₂ with an oxide layer of 50% Sr and 50% Ti", "family": "dipole layers between amorphous silica and largely crystalline hafnia", "design": {"dopant": "Sr", "codopant": "Ti", "share": 50}, "added_cations_1e14_per_cm2": {"Sr": 3.63, "Ti": 3.63}, "method": "Learned potentials made this structure. NEP89 quenched the two films, and PET-MAD relaxed them, and then, with every mass set to 25 u, melted the middle of the stack at 5000 K, held it at 3200 K for 4.5 ps, cooled it to 1400 K in 9 ps and then to 100 K, and relaxed it. r²SCAN at 500 eV (PAW, Γ point, dipole correction) then relaxed it for up to 12 steps, towards 0.12 eV/Å. Atoms tagged 0 stayed where the potentials put them, and those tagged 2 moved as one body. The undoped stacks' and crystalline oxides' values were calculated beforehand in the DFT code, with the same PAW files. A threshold shift is the vacuum step of a blank, which is the same stack with a layer of HfO₂, less this stack's.", "check_against_measurements": "This method missed its check: for six elements, differences between mean shifts were 0.32 V off, where 0.25 was allowed and predicting no change gives 0.44. That supports a large change's direction, and not its size. The other quantities are unchecked. Measured with Sr alone, in other stacks: the most negative of five caps of unknown dose (Kirsch et al., Applied Physics Letters, 2008), whose shifts were 0.25 to 0.6 V in size (Sivasubramani et al., VLSI Symposium 2007). Measured with Ti alone, in other stacks: about +0.25 V for 1 nm of its oxide (Maeng et al., Applied Physics Letters 96, 082905, 2010).", "limits": "There is no silicon channel, gate metal or fixed charge, and the layer was put at the interface by hand. The potentials have no explicit long-range electrostatics. PET-MAD's energies favour large dipoles more than r²SCAN's do, so it probably exaggerates differences between layers. The slab's free faces can set its gap. The melt's height is fixed by an assumed volume for each oxide, which the added thickness mostly repeats.", "note": "This is one small glass. Its step scatters from glass to glass by 0.6 to 1.2 V, depending on the layer, so only the mean of many is a prediction. A state's shares are as the DFT code divides it among the atoms, and another division would give other shares.", "zero_of_the_shifts": "The blank only adds HfO₂ to HfO₂, which should shift nothing, yet its vacuum step lies 0.26 ± 0.05 V from that of the stack with no layer, for an unknown cause. So the zero of these shifts is unsure by about that much, and those from the blank were mostly more negative than the measured ones.", "threshold_shift_of_all_cells_V": {"mean": -0.597, "standard_error": 0.075, "cells": 128, "mean_from_the_stack_with_no_layer": -0.332}, "r2SCAN": {"vacuum_step_hafnia_less_silica_eV": -1.351, "slab_gap_eV": 3.471, "highest_filled_state_shares": {"Si": 0.0, "O": 0.93, "Hf": 0.04, "Sr": 0.01, "Ti": 0.02}, "lowest_empty_state_shares": {"Si": 0.01, "O": 0.18, "Hf": 0.02, "Sr": 0.01, "Ti": 0.79}, "threshold_shift_V": -0.067, "largest_force_left_eV_per_angstrom": 0.125, "dopants": {"Sr": {"effective_coordination_number": 6.61, "oxygen_bond_angstrom": 2.603, "share_of_its_oxygens_on_Si": 0.52, "share_of_its_oxygens_on_Hf": 0.38}, "Ti": {"effective_coordination_number": 4.3, "oxygen_bond_angstrom": 1.887, "share_of_its_oxygens_on_Si": 0.33, "share_of_its_oxygens_on_Hf": 0.27}}, "Si_O_Si_bridges": 44, "oxygens_on_one_Si": 8, "O_O_bonds": 0}, "structure_from_the_learned_potentials": {"cell_angstrom": [10.5, 10.5, 29.0], "elements": "Si O O Si Si Si Si O O Si Si O Si O O O O O O Si O O Si O O O O Si O Si O Si O O O O O O Si O O O Si O Si O Si Si O Si O Si Si O O Si O O O O O O O Si O Si O O O O O O O O O Hf Hf Hf O O O Hf O Hf O Hf O Hf Hf Hf O O O Hf O O Hf Hf O O Hf Hf O O O Hf O O Hf O O Hf O O O O O Hf Hf O O Hf O O Hf O O Hf Hf O O O O O O O O O O O Hf O O O O Sr O O O O O Sr Ti Ti Sr O O Ti O O O Sr Ti O", "tags": "00011000001101010111011001100101111101110100111110001101111001001010101012121222221222212211211211212121112211121121212211221222211121121121112211111111111111111111", "positions_angstrom": [[0.76, 0.581, 5.884], [4.452, 4.374, 8.05], [8.65, 3.185, 6.773], [2.265, 4.788, 11.686], [10.034, 5.188, 10.303], [4.683, 7.5, 6.584], [5.706, 1.906, 5.977], [0.191, 9.733, 6.591], [2.17, 0.05, 5.232], [8.631, 1.666, 6.184], [6.146, 7.034, 10.568], [4.543, 7.096, 10.257], [9.533, 9.768, 7.734], [3.236, 2.211, 14.754], [4.379, 6.017, 5.971], [0.905, 4.553, 10.856], [1.183, 1.844, 6.81], [2.141, 3.907, 13.046], [1.331, 5.641, 16.462], [9.833, 1.854, 13.632], [5.341, 3.475, 5.712], [5.782, 10.138, 9.216], [8.72, 3.716, 12.644], [3.704, 10.429, 7.487], [3.813, 7.754, 7.94], [3.913, 9.739, 10.959], [10.176, 6.795, 9.981], [9.352, 4.511, 7.377], [2.787, 3.875, 6.074], [1.645, 7.017, 15.631], [4.206, 8.718, 5.593], [2.343, 2.36, 13.453], [10.241, 9.464, 9.267], [9.134, 2.179, 12.152], [0.931, 1.505, 13.662], [5.591, 0.72, 11.66], [7.197, 1.58, 5.434], [6.476, 8.546, 11.19], [3.202, 4.37, 9.121], [7.261, 3.825, 13.324], [8.646, 0.603, 7.427], [3.461, 4.178, 10.723], [1.56, 3.396, 7.021], [2.054, 3.38, 8.566], [3.225, 7.261, 9.32], [9.795, 3.508, 18.068], [0.456, 8.252, 10.162], [3.954, 0.865, 11.179], [1.992, 8.227, 9.652], [7.62, 7.162, 7.732], [9.89, 1.242, 5.191], [4.726, 0.668, 8.517], [5.567, 9.77, 10.785], [4.823, 4.997, 13.778], [8.622, 8.436, 7.729], [1.76, 7.646, 12.823], [7.059, 6.834, 9.232], [3.947, 1.502, 9.683], [9.012, 4.859, 11.546], [9.582, 4.357, 8.973], [0.354, 4.46, 6.742], [0.676, 8.4, 11.802], [4.675, 0.869, 5.257], [4.265, 4.461, 6.426], [0.987, 7.009, 14.132], [3.661, 10.243, 5.862], [2.532, 5.837, 9.039], [8.454, 5.859, 7.148], [2.398, 6.356, 12.016], [5.608, 1.663, 7.594], [9.711, 3.491, 14.015], [6.298, 7.531, 6.845], [2.264, 5.263, 19.507], [6.493, 1.587, 23.807], [5.658, 8.331, 16.377], [5.055, 1.586, 22.281], [6.09, 1.577, 18.366], [10.311, 5.081, 22.277], [6.168, 10.335, 21.994], [8.938, 5.08, 23.745], [3.642, 6.841, 21.801], [10.305, 1.585, 22.278], [4.758, 6.811, 18.288], [5.053, 8.587, 22.286], [3.64, 10.339, 21.798], [7.641, 10.334, 23.379], [8.9, 3.326, 21.793], [3.512, 6.831, 19.784], [7.643, 6.834, 23.379], [7.644, 3.331, 23.377], [1.866, 3.261, 18.022], [10.211, 6.857, 18.258], [3.682, 8.591, 23.759], [0.676, 4.994, 18.302], [7.52, 5.224, 19.795], [8.894, 6.836, 21.794], [3.332, 10.399, 19.614], [8.497, 10.269, 19.743], [1.241, 8.586, 23.806], [10.043, 5.045, 20.135], [2.391, 6.836, 23.383], [8.567, 3.392, 19.714], [6.176, 3.334, 21.986], [7.459, 1.56, 19.9], [9.989, 1.623, 20.036], [3.357, 3.298, 19.615], [0.927, 3.333, 21.986], [6.499, 5.082, 23.806], [0.626, 1.656, 18.327], [1.83, 10.489, 18.027], [4.641, 3.278, 18.081], [2.392, 3.334, 23.38], [4.763, 1.592, 20.09], [2.258, 8.42, 19.461], [0.92, 6.836, 21.993], [4.665, 10.398, 18.131], [0.918, 10.337, 21.992], [8.672, 6.876, 19.633], [2.388, 10.337, 23.383], [8.934, 8.586, 23.749], [4.724, 8.651, 20.139], [5.927, 8.621, 18.372], [3.684, 1.586, 23.755], [3.649, 3.332, 21.797], [5.996, 5.096, 18.311], [6.168, 6.837, 21.995], [1.247, 5.083, 23.806], [10.305, 8.586, 22.279], [5.06, 5.083, 22.282], [10.007, 8.641, 20.147], [7.167, 3.351, 18.231], [7.435, 8.504, 19.897], [8.89, 10.336, 21.792], [4.73, 5.008, 20.153], [2.225, 1.602, 19.888], [6.494, 8.585, 23.809], [10.279, 1.344, 16.457], [9.706, 10.204, 18.121], [1.241, 1.589, 23.807], [7.191, 10.277, 18.122], [0.62, 8.738, 18.318], [8.85, 0.84, 14.392], [3.687, 5.085, 23.751], [8.934, 1.58, 23.752], [6.471, 5.982, 11.696], [2.21, 0.011, 15.496], [5.99, 4.982, 16.394], [7.403, 6.99, 17.795], [2.913, 8.588, 13.43], [3.272, 7.095, 15.586], [3.004, 1.582, 12.185], [8.218, 3.906, 15.987], [6.36, 5.638, 13.519], [8.65, 0.335, 16.304], [3.68, 4.478, 15.814], [1.134, 8.36, 16.399], [7.173, 1.5, 16.339], [4.509, 8.322, 14.716], [8.343, 9.055, 15.82], [4.55, 10.076, 14.779], [6.043, 7.557, 14.065], [6.027, 1.377, 14.11], [7.288, 7.533, 15.792], [7.905, 6.109, 14.863]]}, "structure_after_r2SCAN": {"cell_angstrom": [10.5, 10.5, 29.0], "elements": "Si O O Si Si Si Si O O Si Si O Si O O O O O O Si O O Si O O O O Si O Si O Si O O O O O O Si O O O Si O Si O Si Si O Si O Si Si O O Si O O O O O O O Si O Si O O O O O O O O O Hf Hf Hf O O O Hf O Hf O Hf O Hf Hf Hf O O O Hf O O Hf Hf O O Hf Hf O O O Hf O O Hf O O Hf O O O O O Hf Hf O O Hf O O Hf O O Hf Hf O O O O O O O O O O O Hf O O O O Sr O O O O O Sr Ti Ti Sr O O Ti O O O Sr Ti O", "tags": "00011000001101010111011001100101111101110100111110001101111001001010101012121222221222212211211211212121112211121121212211221222211121121121112211111111111111111111", "positions_angstrom": [[0.76, 0.581, 5.884], [4.452, 4.374, 8.05], [8.65, 3.185, 6.773], [2.227, 4.927, 11.656], [9.999, 5.241, 10.268], [4.683, 7.5, 6.584], [5.706, 1.906, 5.977], [0.191, 9.733, 6.591], [2.17, 0.05, 5.232], [8.631, 1.666, 6.184], [6.106, 7.054, 10.556], [4.499, 7.166, 10.266], [9.533, 9.768, 7.734], [2.986, 2.358, 14.814], [4.379, 6.017, 5.971], [0.873, 4.636, 10.845], [1.183, 1.844, 6.81], [2.111, 4.072, 13.034], [0.927, 5.842, 16.378], [9.88, 1.826, 13.287], [5.341, 3.475, 5.712], [5.737, 10.098, 9.216], [8.66, 3.742, 12.53], [3.704, 10.429, 7.487], [3.813, 7.754, 7.94], [3.968, 9.837, 11.11], [10.147, 6.826, 9.87], [9.352, 4.511, 7.377], [2.787, 3.875, 6.074], [1.268, 7.196, 15.532], [4.206, 8.718, 5.593], [2.343, 2.513, 13.374], [10.224, 9.52, 9.239], [9.065, 2.254, 11.904], [0.999, 1.594, 13.21], [5.737, 0.805, 11.586], [7.197, 1.58, 5.434], [6.486, 8.543, 11.199], [3.183, 4.407, 9.104], [7.229, 3.873, 13.245], [8.646, 0.603, 7.427], [3.431, 4.298, 10.717], [1.56, 3.396, 7.021], [2.054, 3.38, 8.566], [3.194, 7.295, 9.309], [9.334, 3.668, 17.901], [0.403, 8.284, 10.093], [4.086, 0.97, 11.202], [1.968, 8.266, 9.656], [7.62, 7.162, 7.732], [9.89, 1.242, 5.191], [4.726, 0.668, 8.517], [5.617, 9.806, 10.816], [4.794, 4.593, 13.723], [8.622, 8.436, 7.729], [1.521, 7.746, 12.77], [7.035, 6.838, 9.231], [3.956, 1.523, 9.682], [8.967, 4.951, 11.505], [9.582, 4.357, 8.973], [0.354, 4.46, 6.742], [0.483, 8.457, 11.716], [4.675, 0.869, 5.257], [4.265, 4.461, 6.426], [0.685, 7.071, 14.008], [3.661, 10.243, 5.862], [2.504, 5.871, 8.994], [8.454, 5.859, 7.148], [2.315, 6.498, 12.011], [5.608, 1.663, 7.594], [9.658, 3.395, 13.87], [6.298, 7.531, 6.845], [1.738, 5.474, 19.395], [5.909, 1.798, 23.649], [5.276, 8.525, 16.227], [4.471, 1.797, 22.123], [5.477, 1.792, 18.435], [9.726, 5.292, 22.119], [5.583, 10.546, 21.836], [8.354, 5.291, 23.587], [3.057, 7.052, 21.644], [9.721, 1.796, 22.12], [4.294, 6.99, 18.135], [4.468, 8.798, 22.129], [3.055, 10.55, 21.641], [7.056, 10.545, 23.221], [8.315, 3.537, 21.636], [3.021, 7.03, 19.619], [7.059, 7.045, 23.221], [7.06, 3.542, 23.219], [1.386, 3.484, 17.896], [9.692, 7.042, 18.098], [3.098, 8.802, 23.601], [0.182, 5.197, 18.171], [7.012, 5.371, 19.591], [8.309, 7.047, 21.636], [2.75, 10.541, 19.461], [7.978, 10.517, 19.543], [0.657, 8.797, 23.648], [9.507, 5.236, 19.972], [1.806, 7.047, 23.226], [8.057, 3.551, 19.534], [5.592, 3.545, 21.828], [6.894, 1.797, 19.893], [9.435, 1.796, 19.847], [2.802, 3.544, 19.472], [0.342, 3.544, 21.828], [5.915, 5.293, 23.649], [0.168, 1.853, 18.155], [1.312, 10.631, 17.933], [4.144, 3.528, 17.964], [1.808, 3.544, 23.222], [4.191, 1.816, 19.986], [1.715, 8.569, 19.295], [0.335, 7.046, 21.835], [4.074, 10.621, 17.984], [0.333, 10.548, 21.835], [8.149, 7.074, 19.464], [1.804, 10.548, 23.225], [8.35, 8.797, 23.591], [4.184, 8.854, 19.972], [5.439, 8.843, 18.215], [3.099, 1.797, 23.597], [3.064, 3.543, 21.64], [5.526, 5.273, 18.139], [5.584, 7.048, 21.837], [0.662, 5.294, 23.648], [9.72, 8.797, 22.121], [4.475, 5.294, 22.124], [9.464, 8.867, 19.963], [6.688, 3.415, 17.995], [6.921, 8.723, 19.712], [8.306, 10.547, 21.634], [4.203, 5.22, 20.01], [1.696, 1.804, 19.714], [5.91, 8.796, 23.651], [10.196, 1.465, 16.207], [9.18, 10.422, 17.876], [0.657, 1.8, 23.65], [6.559, 10.597, 18.055], [0.076, 8.931, 18.144], [9.217, 0.554, 13.983], [3.103, 5.296, 23.593], [8.349, 1.792, 23.594], [6.339, 5.953, 11.664], [1.906, 0.171, 15.417], [5.636, 5.228, 16.233], [6.932, 7.184, 17.685], [2.565, 8.775, 13.41], [2.897, 7.282, 15.503], [3.39, 1.87, 12.288], [7.981, 3.959, 15.801], [6.153, 5.624, 13.484], [8.624, 0.388, 15.782], [3.3, 4.708, 15.64], [0.694, 8.54, 16.247], [7.302, 1.544, 15.706], [4.187, 8.503, 14.59], [7.988, 9.058, 15.668], [4.321, 10.25, 14.544], [5.602, 7.478, 13.975], [5.535, 1.862, 13.978], [6.902, 7.603, 15.686], [7.614, 6.187, 14.76]]}, "run_times": ["melt and quench of 2 cells with the learned potential PET-MAD, 64 runs (164 atoms): 2,207 to 5,026 s each on 4 vCPUs (AMD EPYC, Intel Xeon).", "r²SCAN relaxation, 128 runs (164 atoms): 118 to 1,129 s each on 16 vCPUs (AMD EPYC, Intel Xeon).", "HSE06 single point, 4 runs (164 atoms): 443 to 894 s each on 16 vCPUs (AMD EPYC, Intel Xeon)."]}